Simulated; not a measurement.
{"formula": "RbNa2Mn3(P2O7)2Cl", "space_group": "C2/c", "property": "magnetic ordering temperature, exchange couplings and magnons", "method": {"name": "r²SCAN+U (U = 1.7 eV on Mn) fit to collinear orders' energies, with a classical Monte Carlo", "program": "The DFT code and UppASD 6.0.2", "known_error": "On oxides and fluorides with a U it was mostly too low, and came within a quarter of the measured ordering temperature for 7 of 9 in our first test but only 1 of 11 in a second, where it gave 0.1 to 2 times the measured one, and it was far too high for a ferromagnetic iodide."}, "notes": ["These values belong to the calculated collinear order, which may well not be the real one, and another order would have others.", "The couplings are from the energies of collinear orders, with the relaxed crystal held. 18 runs were made, in cells of up to 100 atoms. The k-meshes have 8 to 24 points.", "The model leaves out anisotropy, which can hold a collinear order against a small gain.", "The Curie–Weiss temperature is much rougher than an ordering temperature, and can have the wrong sign where couplings compete.", "A coupling's neighbours are the number of such pairs that an atom of its first site has, on average.", "With the same couplings, quantum spins S would have mean-field and Curie–Weiss temperatures (S + 1)/S times as large as these classical ones.", "With a U the couplings and magnons may still be too strong. Classical spins order too low, which can hide that in the temperature.", "An element's sites are numbered as they come in the structure.", "The remaining notes are on the crystal's structure and ground state.", "In our tests on oxides of divalent Mn or Ni, the gap in r²SCAN with a U was mostly too narrow, by up to 1.8 eV.", "r²SCAN+U can choose the wrong magnetic order, or give one to a crystal that really has none."], "caution": "Some of these results are doubtful; see the notes after them.", "values": {"neel_temperature_K": null, "mean_field_temperature_K": null, "curie_weiss_temperature_K": -34, "model_keeps_the_order": false, "magnon_bandwidth_meV": null, "mean_spins_with_what_they_induce_μB": {"Mn1": 5.0, "Mn2": 5.0}, "chief_couplings": [{"pair": "Mn1–Mn2", "distance_Å": 3.69, "neighbours": 2, "spins": "half opposed", "J_meV": -0.7}, {"pair": "Mn1–Mn2", "distance_Å": 4.15, "neighbours": 2, "spins": "half opposed", "J_meV": -0.15}, {"pair": "Mn1–Mn2", "distance_Å": 6.65, "neighbours": 2, "spins": "half opposed", "J_meV": -0.38}, {"pair": "Mn2–Mn2", "distance_Å": 5.0, "neighbours": 1, "spins": "opposed", "J_meV": -0.1}, {"pair": "Mn2–Mn2", "distance_Å": 5.8, "neighbours": 1, "spins": "opposed", "J_meV": -2.2}, {"pair": "Mn2–Mn2", "distance_Å": 6.93, "neighbours": 2, "spins": "half opposed", "J_meV": -0.02}, {"pair": "Mn1–Mn1", "distance_Å": 5.24, "neighbours": 2, "spins": "opposed", "J_meV": -8.2}]}, "structure": {"cell": {"a": 21.173, "b": 5.243, "c": 13.857, "beta": 119.55}, "sites": [["Rb", "4a", 0, 0, 0], ["Na", "8f", 0.2208, 0.0269, 0.1544], ["Mn", "4e", 0, 0.5522, 0.25], ["Mn", "8f", 0.1565, 0.0126, 0.8443], ["P", "8f", 0.1184, 0.4948, 0.6702], ["P", "8f", 0.1581, 0.4848, 0.4932], ["O", "8f", 0.0405, 0.5005, 0.6457], ["O", "8f", 0.1076, 0.4525, 0.0478], ["O", "8f", 0.1189, 0.3713, 0.8832], ["O", "8f", 0.1547, 0.2359, 0.7076], ["O", "8f", 0.1585, 0.1976, 0.4786], ["O", "8f", 0.1664, 0.2907, 0.2447], ["O", "8f", 0.2317, 0.4052, 0.0735], ["Cl", "4e", 0, 0.0403, 0.25]], "relaxed_in": "r²SCAN+U (U = 1.7 eV on Mn)", "starting_structure": "a measured one from the Crystallography Open Database"}, "ground_state": {"method": "r²SCAN+U", "program": "dft", "energy_above_hull_meV_per_atom": 0, "magnetic_order": "antiferromagnetic"}, "notes_on_the_results": {"notes": ["They are fitted to E = −Σ J e·e over pairs of unit vectors, so a positive J favours parallel spins. There are 11 couplings, out to 7.0 Å, which take in those of longer bonds. Of the couplings, 4 are too small to tell from none, and taken as none. The fit misses the energies by 0.01 meV per spin, where those energies span 7.9 meV per spin.", "All of one atom's couplings add up to: Mn1 +16.5, Mn2 +2.28 meV. In such a sum each counts as positive where it favours this order. In the model, parallel spins lie 7.8 meV per spin above this order, with the structure held.", "Cooled in UppASD, the model ends in a spiral or canted state, 0.26 meV per spin below this order. That gain is 7.0% of the cooled state's energy. In that state the Mn1–Mn2 pairs at 3.69 Å that are parallel in this order have a mean cosine of −0.13, and the Mn1–Mn2 pairs at 6.65 Å that are parallel in this order have a mean cosine of −0.99.", "In a classical Monte Carlo (UppASD) the cooled state orders at 5.6 K, against 64 K in mean field. Since that state isn't the collinear order that was calculated, neither of its temperatures is given as a value. In one direction its order has next to no stiffness, since its layers or chains are hardly coupled or since couplings cancel, and a lone layer or chain of such spins never quite orders. So the Monte Carlo's figure is only an estimate: the temperature at which the order spreads across the finite sample that was simulated, or across one of its layers. Whether and where the real crystal orders would depend on its anisotropy and on quantum fluctuations, which are left out."]}, "run_times": {"this_property": ["r²SCAN+U single point, 18 runs (spin-polarised): from 19 s (50 atoms, 24 k-points) to 64 s (100 atoms, 8 k-points) on 16 vCPUs (AMD EPYC), summing to 10 min.", "UppASD, classical Heisenberg Monte Carlo temperature scan with the model's ground state (12 spins and 44 couplings per cell, supercells of some thousands of spins): 41 s on 16 vCPUs (AMD EPYC).", "Together these used 2.8 vCPU-hours."]}}